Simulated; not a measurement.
{"formula": "Li2TiSiO5", "space_group": "P4/nmm", "property": "Seebeck coefficient against doping and temperature", "of": {"carriers": "holes"}, "method": {"name": "Boltzmann equation at a constant relaxation time, on HSE06's bands with spin–orbit coupling, as our own script fitted them to its levels and r²SCAN's", "program": "The DFT code and BoltzTraP2 26.3.1", "known_error": "In our only tests with gaps over 1 eV in r²SCAN, on three oxides and TiCoSb, whose gaps reach 2.2 eV, it fell short of all 14 measured coefficients, typically by a third."}, "notes": ["BoltzTraP2 interpolated the bands from 71 k-points that symmetry leaves distinct, and misses further points near the edges by about 1 meV.", "Each mass is that of one parabolic band with as many holes and the same conductivity or Seebeck coefficient.", "The values without an axis are for grains of all orientations side by side.", "While one sign of carrier conducts, the coefficient depends on how the relaxation time changes with energy, and not on its length. The second set of values has scattering in proportion to the density of states, which in doped crystals missed measurements by more, nearly always falling short, and sometimes had the wrong sign.", "Doping only moves the Fermi level in the static crystal's bands, which is crude at 10²¹ per cm³. Phonon drag and polarons are left out, and whether the crystal can be so doped or so heated isn't calculated.", "The remaining notes are on the crystal's structure and ground state.", "In a wide-gap oxide of Ti, V, Nb, Ta, Mo or W, the gap in r²SCAN is typically 0 to 15% below the measured edge of absorption, by our tests."], "caution": "Some of these results are doubtful; see the notes after them.", "structure": {"origin_choice": 2, "cell": {"a": 6.426, "c": 4.394}, "sites": [["Li", "4d", 0, 0, 0], ["Ti", "2c", 0.25, 0.25, 0.4035], ["Si", "2b", 0.75, 0.25, 0.5], ["O", "2c", 0.25, 0.25, 0.792], ["O", "8i", 0.25, 0.5449, 0.2824]], "relaxed_in": "r²SCAN", "starting_structure": "a calculated one from the Materials Project"}, "values": {"net_doping_per_cm3": [1e+18, 1e+19, 1e+20, 1e+21], "seebeck_coefficient_microvolt_per_K": {"300 K": [553, 356, 172, 50], "600 K": [649, 452, 259, 110], "900 K": [719, 521, 326, 160]}, "seebeck_coefficient_with_scattering_by_density_of_states_microvolt_per_K": {"300 K": [498, 303, 128, 5], "600 K": [586, 389, 196, 32], "900 K": [640, 442, 247, 71]}, "seebeck_coefficient_by_axis_microvolt_per_K": {"a": {"300 K": [555, 358, 174, 54], "600 K": [653, 456, 263, 115], "900 K": [723, 525, 330, 163]}, "c": {"300 K": [547, 350, 164, 29], "600 K": [630, 432, 238, 77], "900 K": [696, 498, 304, 144]}}, "conductivity_over_relaxation_time_1e18_per_ohm_m_s": {"300 K": [0.018, 0.18, 1.8, 14], "600 K": [0.016, 0.16, 1.6, 13], "900 K": [0.014, 0.14, 1.4, 12]}, "conductivity_over_relaxation_time_by_axis_1e18_per_ohm_m_s": {"a": {"300 K": [0.022, 0.22, 2.2, 19], "600 K": [0.021, 0.2, 2.0, 17], "900 K": [0.018, 0.18, 1.7, 15]}, "c": {"300 K": [0.01, 0.1, 0.98, 6.4], "600 K": [0.0084, 0.083, 0.8, 5.3], "900 K": [0.0064, 0.063, 0.61, 4.5]}}, "fermi_level_below_the_valence_band_top_eV": {"300 K": [-0.1, -0.04, 0.03, 0.2], "600 K": [-0.26, -0.14, -0.01, 0.17], "900 K": [-0.45, -0.27, -0.09, 0.13]}, "conductivity_mass_in_electron_masses": {"300 K": [1.5, 1.5, 1.6, 1.9], "600 K": [1.7, 1.7, 1.8, 2.2], "900 K": [2.0, 2.0, 2.1, 2.5]}, "seebeck_mass_in_electron_masses": {"300 K": [1.6, 1.6, 1.6, 1.7], "600 K": [1.7, 1.7, 1.7, 2.0], "900 K": [1.9, 1.9, 1.9, 2.2]}, "highest_power_factor_over_relaxation_time_1e10_W_per_m_K2_s": {"300 K": 5.5, "600 K": 16, "900 K": 30}, "doping_at_that_power_factor_per_cm3": {"300 K": 2e+20, "600 K": 1e+21, "900 K": 1e+21}, "seebeck_coefficient_at_that_power_factor_microvolt_per_K": {"300 K": 139, "600 K": 110, "900 K": 160}, "gap_of_these_bands_eV": 5.25}, "ground_state": {"method": "r²SCAN", "program": "dft", "energy_above_hull_meV_per_atom": 0, "magnetic_order": "none"}, "notes_on_the_results": {"notes": ["The bands are r²SCAN's, corrected by a fit to HSE06's own levels at 39 k-points. Near the edges the fit misses a point that is left out of it by about 1 meV, on average.", "The bands have a gap of 5.25 eV, against a gap of 3.84 eV in r²SCAN with spin–orbit coupling.", "Within 0.3 eV of their top, the valence bands have maxima at Γ (one valley).", "The highest power factor is sought among the dopings of 10¹⁷ to 10²¹ per cm³ that give the coefficient the carriers' own sign, and leave the Fermi level within 0.5 eV of the gap. At 600 and 900 K it is still rising at one of those limits."]}, "run_times": {"this_property": ["r²SCAN+SOC single point with band energies, 4 runs (18 atoms, 48 k-points): from 7 s (bands at 33 k-points) to 19 s (bands at 71 k-points) on 16 vCPUs, summing to 48 s.", "Gaussian-process model of a hybrid's correction to the bands, 3 runs: 1 to 2 s each on 4 vCPUs (AMD EPYC), summing to 5 s.", "HSE06+SOC single point with band energies, 2 runs (18 atoms, 36 k-points, light settings): 62 s (bands at 12 k-points) and 67 s (bands at 18 k-points) on 16 vCPUs (AMD EPYC).", "BoltzTraP2, band interpolation and Boltzmann transport (18 atoms, 13 bands, 71 irreducible k-points): 5 s on 4 vCPUs (AMD EPYC).", "BoltzTraP2, band interpolation and search for valleys (18 atoms, 13 bands, 71 irreducible k-points): 2 s on 4 vCPUs (AMD EPYC).", "Together these used 48 vCPU-minutes."]}}